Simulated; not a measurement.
{"material": "amorphous SiO₂/largely crystalline HfO₂ with an oxide layer of 75% Be and 25% Ga", "family": "dipole layers between amorphous silica and largely crystalline hafnia", "design": {"dopant": "Ga", "codopant": "Be", "share": 75}, "added_cations_1e14_per_cm2": {"Be": 5.44, "Ga": 1.81}, "method": "Learned potentials made this structure. NEP89 quenched the two films, and PET-MAD relaxed them, and then, with every mass set to 25 u, melted the middle of the stack at 5000 K, held it at 3200 K for 4.5 ps, cooled it to 1400 K in 9 ps and then to 100 K, and relaxed it. r²SCAN at 500 eV (PAW, Γ point, dipole correction) then relaxed it for up to 12 steps, towards 0.12 eV/Å. Atoms tagged 0 stayed where the potentials put them, and those tagged 2 moved as one body. The undoped stacks' and crystalline oxides' values were calculated beforehand in the DFT code, with the same PAW files. A threshold shift is the vacuum step of a blank, which is the same stack with a layer of HfO₂, less this stack's.", "check_against_measurements": "This method missed its check: for six elements, differences between mean shifts were 0.32 V off, where 0.25 was allowed and predicting no change gives 0.44. That supports a large change's direction, and not its size. The other quantities are unchecked. No measured shift was compared for Be. No measured shift was compared for Ga.", "limits": "There is no silicon channel, gate metal or fixed charge, and the layer was put at the interface by hand. The potentials have no explicit long-range electrostatics. PET-MAD's energies favour large dipoles more than r²SCAN's do, so it probably exaggerates differences between layers. The slab's free faces can set its gap. The melt's height is fixed by an assumed volume for each oxide, which the added thickness mostly repeats.", "note": "This is one small glass. Its step scatters from glass to glass by 0.6 to 1.2 V, depending on the layer, so only the mean of many is a prediction. A state's shares are as the DFT code divides it among the atoms, and another division would give other shares.", "zero_of_the_shifts": "The blank only adds HfO₂ to HfO₂, which should shift nothing, yet its vacuum step lies 0.26 ± 0.05 V from that of the stack with no layer, for an unknown cause. So the zero of these shifts is unsure by about that much, and those from the blank were mostly more negative than the measured ones.", "threshold_shift_of_all_cells_V": {"mean": 0.144, "standard_error": 0.078, "cells": 127, "mean_from_the_stack_with_no_layer": 0.412}, "r2SCAN": {"vacuum_step_hafnia_less_silica_eV": -2.013, "slab_gap_eV": 4.132, "highest_filled_state_shares": {"O": 0.94, "Si": 0.05, "Hf": 0.0, "Ga": 0.0, "Be": 0.0}, "lowest_empty_state_shares": {"O": 0.39, "Si": 0.0, "Hf": 0.61, "Ga": 0.0, "Be": 0.0}, "threshold_shift_V": 0.152, "largest_force_left_eV_per_angstrom": 0.112, "dopants": {"Be": {"effective_coordination_number": 3.32, "oxygen_bond_angstrom": 1.572, "share_of_its_oxygens_on_Si": 0.36, "share_of_its_oxygens_on_Hf": 0.57}, "Ga": {"effective_coordination_number": 4.25, "oxygen_bond_angstrom": 1.902, "share_of_its_oxygens_on_Si": 0.4, "share_of_its_oxygens_on_Hf": 0.9}}, "Si_O_Si_bridges": 42, "oxygens_on_one_Si": 12, "O_O_bonds": 0}, "structure_from_the_learned_potentials": {"cell_angstrom": [10.5, 10.5, 28.0], "elements": "O O O O Si O Si O O O O O Si O O Si Si Si O Si Si O O O Si O Si O O Si O O O Si O O O O O Si Si O O Si O O O O O Si Si O O O O O O Si Si O Si O O O Si Si O O Si O O Si O Hf Hf O O O O O O O O O O O O Hf O O Hf Hf O O O Hf Hf O O Hf O Hf Hf O Hf Hf Hf Hf O O Hf O Hf O O O O O O O O O O Hf O O O O Hf Hf Hf Hf O O O O Hf O Hf O O Hf O O Ga Be O O O Be Be O O O O O Ga O Be Be Be", "tags": "01001111001000010100011011110001001000001110110010001011111100011010110121211222221112211222122211121112112111222212111121112122211212222221211111111111111111111", "positions_angstrom": [[7.958, 3.794, 7.797], [6.213, 8.718, 10.204], [5.118, 6.359, 5.497], [9.864, 5.05, 6.246], [3.012, 9.464, 9.812], [1.2, 2.853, 10.35], [3.79, 6.666, 15.035], [5.527, 9.326, 12.634], [9.252, 0.925, 7.948], [0.346, 1.408, 5.815], [5.852, 2.335, 11.964], [6.62, 9.999, 7.811], [1.799, 3.466, 8.759], [5.679, 4.941, 7.586], [5.818, 0.955, 5.638], [1.164, 1.148, 11.154], [1.825, 1.175, 6.493], [5.189, 8.31, 11.396], [1.164, 7.209, 6.704], [4.845, 2.131, 6.189], [5.746, 4.946, 5.953], [6.386, 3.67, 9.854], [8.414, 2.762, 11.401], [1.703, 10.051, 6.498], [2.139, 4.257, 11.022], [5.332, 0.183, 14.755], [7.264, 6.354, 11.715], [7.124, 4.797, 12.1], [5.318, 7.782, 7.827], [0.31, 5.913, 7.278], [3.46, 8.271, 6.152], [4.121, 2.706, 14.175], [8.858, 8.914, 8.977], [5.643, 9.071, 8.76], [3.644, 8.335, 10.869], [2.117, 8.838, 8.577], [7.311, 4.863, 5.488], [4.976, 3.59, 5.437], [1.847, 2.175, 7.781], [2.095, 8.552, 6.979], [9.266, 7.448, 9.591], [10.334, 1.127, 12.164], [8.294, 0.344, 10.539], [9.296, 1.217, 6.319], [8.095, 7.169, 12.881], [3.057, 4.061, 9.646], [4.357, 10.012, 9.078], [9.771, 6.56, 8.303], [8.0, 6.622, 10.286], [6.4, 3.652, 8.27], [5.002, 7.804, 6.227], [8.697, 2.614, 5.743], [10.307, 7.708, 10.772], [8.28, 0.032, 5.769], [0.266, 0.424, 9.858], [1.61, 3.296, 14.861], [1.217, 5.512, 10.908], [9.314, 10.48, 9.298], [8.757, 1.231, 11.813], [4.862, 5.498, 14.688], [6.719, 10.214, 6.174], [3.318, 1.574, 5.915], [5.481, 2.404, 7.699], [2.742, 4.127, 12.49], [2.572, 2.89, 13.565], [8.514, 4.124, 6.3], [2.426, 0.133, 10.742], [6.064, 8.851, 5.549], [6.916, 3.375, 11.344], [5.704, 6.842, 11.804], [1.253, 4.799, 8.01], [5.306, 9.122, 14.235], [6.218, 2.36, 20.74], [8.565, 9.584, 18.491], [7.683, 2.357, 22.132], [10.098, 7.554, 18.927], [1.59, 2.058, 17.561], [0.965, 5.86, 20.743], [0.966, 9.364, 20.739], [0.968, 2.363, 20.749], [8.941, 9.373, 20.542], [3.729, 7.614, 22.498], [7.744, 0.296, 16.277], [1.994, 9.704, 17.589], [0.418, 7.017, 13.088], [6.535, 4.105, 22.562], [3.692, 9.374, 20.543], [5.348, 3.77, 15.584], [2.448, 7.372, 18.563], [3.728, 4.112, 22.509], [5.105, 7.608, 21.033], [7.688, 5.857, 22.131], [0.211, 5.803, 16.966], [1.29, 7.612, 22.551], [8.944, 2.361, 20.55], [5.099, 0.61, 21.032], [8.732, 1.421, 15.091], [4.066, 7.071, 16.619], [9.872, 9.167, 17.013], [10.349, 0.613, 21.034], [4.441, 0.656, 18.763], [6.304, 7.285, 16.967], [3.743, 9.107, 18.39], [6.541, 7.608, 22.558], [3.82, 5.838, 18.377], [5.93, 0.813, 17.108], [7.688, 9.362, 22.128], [3.377, 2.486, 18.415], [9.993, 0.73, 18.757], [7.304, 0.679, 18.705], [2.438, 5.86, 22.128], [6.215, 9.359, 20.743], [2.436, 2.361, 22.137], [8.975, 4.112, 22.505], [5.59, 5.234, 17.195], [1.284, 0.61, 22.561], [4.411, 2.294, 16.732], [5.33, 9.353, 17.143], [6.775, 2.663, 14.773], [6.716, 2.795, 17.35], [8.975, 0.609, 22.507], [10.117, 4.02, 18.771], [4.81, 3.972, 19.0], [9.005, 5.847, 18.316], [6.532, 0.61, 22.557], [5.013, 7.477, 18.92], [3.726, 0.613, 22.505], [1.287, 4.114, 22.563], [10.353, 7.613, 21.03], [8.535, 2.574, 18.439], [0.895, 7.752, 17.306], [10.352, 4.109, 21.037], [7.505, 7.936, 18.414], [8.942, 5.863, 20.546], [8.98, 7.614, 22.499], [3.695, 5.858, 20.546], [2.437, 9.365, 22.127], [3.693, 2.365, 20.551], [5.1, 4.106, 21.037], [0.952, 8.276, 15.364], [6.216, 5.856, 20.746], [0.847, 3.831, 16.661], [7.623, 4.379, 18.871], [2.303, 6.171, 14.837], [5.692, 1.627, 13.584], [9.601, 7.759, 13.131], [10.454, 0.455, 15.463], [2.578, 4.361, 17.713], [9.165, 8.755, 14.275], [6.26, 4.119, 18.174], [0.617, 6.71, 11.584], [4.016, 8.145, 14.33], [2.113, 1.709, 12.56], [6.513, 8.229, 14.975], [9.475, 2.805, 16.521], [7.944, 6.205, 16.665], [0.653, 0.459, 17.235], [8.036, 0.906, 13.249], [10.2, 9.275, 15.332], [1.235, 7.148, 14.355], [7.831, 8.064, 14.164]]}, "structure_after_r2SCAN": {"cell_angstrom": [10.5, 10.5, 28.0], "elements": "O O O O Si O Si O O O O O Si O O Si Si Si O Si Si O O O Si O Si O O Si O O O Si O O O O O Si Si O O Si O O O O O Si Si O O O O O O Si Si O Si O O O Si Si O O Si O O Si O Hf Hf O O O O O O O O O O O O Hf O O Hf Hf O O O Hf Hf O O Hf O Hf Hf O Hf Hf Hf Hf O O Hf O Hf O O O O O O O O O O Hf O O O O Hf Hf Hf Hf O O O O Hf O Hf O O Hf O O Ga Be O O O Be Be O O O O O Ga O Be Be Be", "tags": "01001111001000010100011011110001001000001110110010001011111100011010110121211222221112211222122211121112112111222212111121112122211212222221211111111111111111111", "positions_angstrom": [[7.958, 3.794, 7.797], [6.219, 8.696, 10.19], [5.118, 6.359, 5.497], [9.864, 5.05, 6.246], [3.007, 9.471, 9.798], [1.18, 2.842, 10.332], [3.832, 6.462, 14.828], [5.551, 9.264, 12.575], [9.252, 0.925, 7.948], [0.346, 1.408, 5.815], [5.793, 2.241, 11.867], [6.62, 9.999, 7.811], [1.799, 3.466, 8.759], [5.679, 4.941, 7.586], [5.818, 0.955, 5.638], [1.099, 1.109, 11.154], [1.825, 1.175, 6.493], [5.166, 8.262, 11.342], [1.164, 7.209, 6.704], [4.845, 2.131, 6.189], [5.746, 4.946, 5.953], [6.357, 3.682, 9.842], [8.355, 2.728, 11.413], [1.703, 10.051, 6.498], [2.173, 4.199, 10.984], [5.399, 0.018, 14.7], [7.174, 6.266, 11.602], [7.038, 4.738, 12.078], [5.318, 7.782, 7.827], [0.31, 5.913, 7.278], [3.46, 8.271, 6.152], [4.146, 2.52, 14.031], [8.858, 8.914, 8.977], [5.643, 9.071, 8.76], [3.622, 8.334, 10.845], [2.117, 8.838, 8.577], [7.311, 4.863, 5.488], [4.976, 3.59, 5.437], [1.847, 2.175, 7.781], [2.095, 8.552, 6.979], [9.161, 7.411, 9.563], [10.214, 1.065, 12.16], [8.19, 0.357, 10.424], [9.296, 1.217, 6.319], [8.062, 7.082, 12.695], [3.093, 3.994, 9.619], [4.357, 10.012, 9.078], [9.771, 6.56, 8.303], [7.879, 6.535, 10.146], [6.4, 3.652, 8.27], [5.002, 7.804, 6.227], [8.697, 2.614, 5.743], [10.105, 7.607, 10.875], [8.28, 0.032, 5.769], [0.208, 0.384, 9.883], [1.632, 3.126, 14.777], [1.308, 5.49, 10.795], [9.277, 10.476, 9.265], [8.655, 1.174, 11.727], [4.955, 5.33, 14.518], [6.719, 10.214, 6.174], [3.318, 1.574, 5.915], [5.481, 2.404, 7.699], [2.767, 4.018, 12.439], [2.597, 2.76, 13.491], [8.514, 4.124, 6.3], [2.378, 0.124, 10.704], [6.064, 8.851, 5.549], [6.848, 3.323, 11.319], [5.621, 6.767, 11.707], [1.253, 4.799, 8.01], [5.377, 8.957, 14.166], [6.177, 2.044, 20.506], [8.536, 9.279, 18.241], [7.642, 2.042, 21.898], [10.076, 7.27, 18.706], [1.566, 1.762, 17.403], [0.924, 5.544, 20.509], [0.925, 9.049, 20.505], [0.927, 2.047, 20.515], [8.9, 9.057, 20.308], [3.688, 7.298, 22.264], [7.818, 0.078, 16.118], [1.988, 9.4, 17.398], [0.337, 6.762, 12.979], [6.494, 3.79, 22.328], [3.651, 9.058, 20.309], [5.379, 3.534, 15.367], [2.435, 7.066, 18.334], [3.687, 3.796, 22.275], [5.064, 7.292, 20.799], [7.647, 5.541, 21.897], [0.176, 5.533, 16.763], [1.25, 7.297, 22.317], [8.903, 2.045, 20.316], [5.058, 0.294, 20.798], [8.824, 1.126, 14.889], [4.058, 6.82, 16.432], [9.846, 8.865, 16.766], [10.308, 0.297, 20.8], [4.426, 0.347, 18.525], [6.301, 6.973, 16.725], [3.747, 8.786, 18.144], [6.5, 7.292, 22.324], [3.804, 5.536, 18.167], [5.913, 0.541, 16.891], [7.647, 9.046, 21.894], [3.373, 2.187, 18.185], [9.972, 0.394, 18.539], [7.278, 0.363, 18.508], [2.397, 5.544, 21.894], [6.174, 9.044, 20.509], [2.395, 2.046, 21.903], [8.934, 3.796, 22.272], [5.566, 4.951, 17.013], [1.243, 0.294, 22.327], [4.414, 2.028, 16.525], [5.367, 9.051, 16.928], [6.858, 2.486, 14.612], [6.691, 2.499, 17.168], [8.934, 0.294, 22.273], [10.094, 3.717, 18.548], [4.798, 3.663, 18.779], [8.946, 5.58, 18.072], [6.491, 0.294, 22.323], [5.008, 7.176, 18.7], [3.685, 0.297, 22.271], [1.246, 3.798, 22.329], [10.312, 7.297, 20.796], [8.49, 2.264, 18.213], [0.873, 7.469, 17.099], [10.311, 3.794, 20.803], [7.53, 7.566, 18.18], [8.901, 5.547, 20.312], [8.939, 7.298, 22.265], [3.654, 5.542, 20.312], [2.396, 9.049, 21.893], [3.652, 2.049, 20.317], [5.059, 3.791, 20.803], [0.975, 8.016, 15.173], [6.175, 5.54, 20.512], [0.797, 3.564, 16.552], [7.608, 4.089, 18.647], [2.365, 5.961, 14.564], [5.885, 1.365, 13.418], [9.617, 7.677, 12.709], [10.542, 0.197, 15.278], [2.545, 4.074, 17.554], [9.242, 8.717, 13.938], [6.237, 3.826, 17.968], [0.574, 6.556, 11.503], [4.096, 7.975, 14.212], [2.006, 1.623, 12.523], [6.622, 8.065, 14.813], [9.449, 2.508, 16.318], [7.913, 5.863, 16.395], [0.668, 0.162, 17.052], [7.839, 0.71, 13.08], [10.261, 9.037, 15.086], [1.222, 6.883, 14.174], [7.931, 7.964, 13.964]]}, "run_times": ["melt and quench of 2 cells with the learned potential PET-MAD, 64 runs (161 atoms): 1,880 to 5,848 s each on 4 vCPUs (AMD EPYC, Intel Xeon).", "r²SCAN relaxation, 127 runs (161 atoms): 128 to 845 s each on 16 vCPUs (AMD EPYC, Intel Xeon).", "HSE06 single point, 4 runs (161 atoms): 317 to 617 s each on 16 vCPUs (AMD EPYC)."]}